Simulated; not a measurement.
{"film": "amorphous ZrO₂", "guest": "Ba", "charge": "+2", "method": "Plane-wave PAW DFT in our DFT code, at Γ, in fixed periodic cells with one added atom of the guest. Many starts were proposed by a learned potential, and r²SCAN found every structure here, with a cutoff of 330 eV, coarse grids and a held total spin. Energies are single points at those structures, with a free spin and the program's search for lower electronic states, in r²SCAN, r²SCAN+rVV10 and PBEsol at 570 eV, and in HSE06 and DD-PBE0 at 510 eV. (The cutoffs are smooth, and the program's warnings quote their upper ends, 10% higher.) Another method may prefer another site, spin or path than r²SCAN's. DD-PBE0 is PBE0 with 1/ε∞ of exact exchange, here 0.22. A full shell with a wide gap was tested for a magnetic state only in r²SCAN. There is no spin–orbit coupling, and no thermal or zero-point term. A cell's highest filled and lowest empty Kohn–Sham levels are given where they lie at the guest, shifted for its images, which can put them outside the gap.", "cells": "The film is modelled by 6 periodic cells, with no surface, which were chosen from 12 for a low energy and a wide gap. First the learned potential PET-MAD-S 1.6 quenched them from the melt at a median rate of about 70 K/ps, with springs to keep hot anions from pairing. r²SCAN, in an earlier build of our DFT code, then aged each by keeping whichever of over 100 local disturbances lowered it, and r²SCAN+rVV10 relaxed it to zero stress. This record uses 3 of them.", "check_against_measurements": "This film and charge haven't been checked. In the method's main check, which it missed, singly charged ions' barriers in SiO₂ and As₂Se₃ were about a quarter too low. Six looser comparisons were from 56% too low to 31% too high, and four disputed or doubtful measurements were missed by factors of 2 to 9.", "known_errors": "Cells' barriers scatter by a median 21% of their mean. A missed chain leaves a barrier too high, and a missed site too low. Searched twice as hard from another seed, 11 barriers under 2.8 eV moved by a mean of 7% (37% at worst). Higher ones are usually too high: 11 moved by a mean of 12% (39% at worst), mostly downwards. The RPA, at r²SCAN's structures, differed from 113 full shells' barriers by a mean of 4%, and VASP's r²SCAN from 14 barriers by 1%. In cells four times as large, 9 barriers at charge +1 moved by a mean of 1.4%, and 3 other saddles weren't found again. Real films have rarer and deeper traps, and other defects, than a few small cells do.", "film_alone": {"atoms_in_a_cell": {"O": 72, "Zr": 36}, "density_g_per_cm3": 5.51, "r²SCAN_permittivity_at_Γ_as_a_median_of_three_cells": {"static": 21.48, "optical": 4.61}, "gap_at_Γ_eV": {"r²SCAN": 4.1, "r²SCAN+rVV10": 4.09, "PBEsol": 3.59, "HSE06": 5.17, "DD-PBE0": 5.66}}, "definitions": "A cell's barrier is the highest top on the lowest chain of hops found that takes the guest from its lowest site to a site at least 10 Å away, and counts from the lowest site. The search, in r²SCAN, pulled the guest from the low sites in many directions, ran elastic bands between some of them, converged the saddles that mattered, and relaxed to both sides of each. The other methods were run only at the first site and r²SCAN's one or two highest tops, so they can miss their own highest. It's that atom's own barrier, with no field and no other defect. The charge is the whole cell's, and the barrier has no correction for its images. The film's strain energy is that of its atoms as they stand, with the guest taken away, over the untouched film. Its lasting change compares the last site with the first, each emptied and relaxed. Two of the film's atoms count as bonded up to 0.33 Å over their covalent radii's sum, unless both are Si, Ge, B or P and they share two or more N, O or C neighbours. A bond is listed as broken or made only if their distance also changes by over 0.5 Å, and a metal's contacts with metals, Si or Ge aren't listed.", "this_charge's_mean_energy_over_the_stablest_at_mid-gap_eV": {"r²SCAN": 0.0, "HSE06": 0.0}, "mean_barrier_eV": {"r²SCAN": 5.46, "r²SCAN+rVV10": 5.46, "PBEsol": 4.99, "HSE06": 5.45, "DD-PBE0": 5.44}, "methods_spread_percent_of_r²SCAN's": 9, "methods_agree_on_the_cells'_order": true, "rates": {"about": "log₁₀ of the rate a second of such a move, from each method's mean barrier, with an assumed prefactor of 10¹³ a second, no field, and the film and the charge unchanged. An error of 0.2 eV is 1.5 powers of ten at 400 °C.", "100 °C": {"r²SCAN": -60.7, "r²SCAN+rVV10": -60.7, "PBEsol": -54.4, "HSE06": -60.6, "DD-PBE0": -60.5, "r²SCAN's_slowest_and_fastest_cells": [-73.7, -46.9]}, "400 °C": {"r²SCAN": -27.9, "r²SCAN+rVV10": -27.9, "PBEsol": -24.4, "HSE06": -27.8, "DD-PBE0": -27.7, "r²SCAN's_slowest_and_fastest_cells": [-35.1, -20.2]}}, "by_cell": {"cell 1": {"search": "15 paths that a learned potential proposed, 478 pulls and 26 bands met 234 sites and 64 converged saddles, in 26,240 force calls, of which the last 4,857 gained little or nothing. It had gone on from a lower site that was found after it first ended.", "barrier_eV": {"r²SCAN": 4.44, "r²SCAN+rVV10": 4.43, "PBEsol": 4.13, "HSE06": 4.52, "DD-PBE0": 4.5}, "r²SCAN": {"lowest_site": {"film's_bonds_changed": {"broken": {"Zr–O": 8}, "made": {"Zr–O": 7}}, "neighbours_Å": "O 2.44, O 2.50, O 2.52, O 2.55, O 2.59, O 2.68, O 2.73, O 3.02, O 3.06", "guest's_Bader_charge_e": 1.53, "cell's_moment_μB": 0, "film's_strain_energy_eV": 2.9, "atoms_within_3.6_Å_of_the_guest_xyz": "O 1.20 -1.57 1.43; O 1.47 1.22 1.61; O -0.71 -0.19 -2.41; O -1.37 1.93 -0.94; O -1.97 -1.69 0.08; O -1.96 0.64 1.72; O 1.75 1.60 -1.35; O 2.50 -1.12 -1.28; O 0.17 -2.67 -1.48; Zr 1.21 0.56 -3.02; Zr -0.52 -3.31 0.42; Zr 1.53 -0.26 3.04; Zr 0.34 3.21 -1.22; Zr -2.50 2.46 0.71; Zr -2.71 0.56 -2.28"}, "highest_top": {"distance_from_the_lowest_site_Å": 9.9, "film's_bonds_changed_since_then": {"broken": {"Zr–O": 11}, "made": {"Zr–O": 9}}, "neighbours_Å": "O 2.46, O 2.46, O 2.49, O 2.56, O 2.58, O 2.73, O 2.83, O 2.96, O 3.05", "guest's_Bader_charge_e": 1.45, "cell's_moment_μB": 0, "film's_strain_energy_eV": 4.33, "atoms_within_3.6_Å_of_the_guest_xyz": "O 1.83 0.67 1.49; O -1.12 1.61 1.49; O 1.74 -0.47 -1.71; O 0.56 -2.50 0.05; O -1.40 -1.76 -1.27; O -2.19 1.20 -1.10; O -1.11 -1.23 2.29; O 0.29 2.41 -1.68; Zr -1.16 2.78 -0.27; O -2.92 -0.66 0.55; Zr 0.57 -2.29 -1.96; Zr 0.27 1.13 2.89; Zr -1.82 -2.49 0.62; Zr -2.28 -0.35 -2.47; O 0.70 3.41 0.69"}, "hops": [{"top_eV": 3.72, "neighbours_at_the_top_Å": "O 2.44, O 2.50, O 2.57, O 2.62, O 2.68, O 2.70, O 3.12, O 3.27, O 3.38", "next_site_eV": 0.26, "neighbours_there_Å": "O 2.44, O 2.51, O 2.53, O 2.55, O 2.62, O 2.69, O 2.69, O 3.06, O 3.06", "guest_moves_Å": 0.0, "film's_largest_move_Å": 2.6, "lesser_sites_passed": 2}, {"top_eV": 3.57, "neighbours_at_the_top_Å": "O 2.41, O 2.52, O 2.56, O 2.65, O 2.66, O 2.74, O 2.75, O 3.02, Zr 3.04, O 3.15", "next_site_eV": 0.18, "neighbours_there_Å": "O 2.50, O 2.55, O 2.58, O 2.59, O 2.82, O 2.88, O 2.96, O 3.03, Zr 3.28", "guest_moves_Å": 3.3, "film's_largest_move_Å": 4.0, "lesser_sites_passed": 13}, {"top_eV": 4.05, "neighbours_at_the_top_Å": "O 2.38, O 2.42, O 2.46, O 2.49, O 2.69, O 2.71, Zr 2.89, O 2.93", "next_site_eV": 0.84, "neighbours_there_Å": "O 2.45, O 2.51, O 2.54, O 2.60, O 2.63, O 2.70, O 2.74, O 3.37", "guest_moves_Å": 4.6, "film's_largest_move_Å": 1.4, "lesser_sites_passed": 1}, {"top_eV": 4.06, "neighbours_at_the_top_Å": "O 2.32, O 2.45, O 2.48, O 2.50, O 2.54, O 2.81, Zr 2.84, O 3.36", "next_site_eV": 2.37, "neighbours_there_Å": "O 2.31, O 2.33, O 2.50, O 2.59, O 2.72, O 2.93, O 3.11, O 3.31", "guest_moves_Å": 4.2, "film's_largest_move_Å": 2.7, "lesser_sites_passed": 6}, {"top_eV": 4.44, "neighbours_at_the_top_Å": "O 2.46, O 2.46, O 2.49, O 2.56, O 2.58, O 2.73, O 2.83, O 2.96, O 3.05", "next_site_eV": 0.31, "neighbours_there_Å": "O 2.42, O 2.45, O 2.58, O 2.60, O 2.65, O 2.88, O 2.89, O 3.12", "guest_moves_Å": 5.0, "film's_largest_move_Å": 3.1, "lesser_sites_passed": 3}, {"top_eV": 2.73, "neighbours_at_the_top_Å": "O 2.25, O 2.42, O 2.58, O 2.60, O 2.96, O 3.08, O 3.38", "next_site_eV": 1.99, "neighbours_there_Å": "O 2.43, O 2.44, O 2.59, O 2.67, O 2.80, O 2.87, O 3.05, O 3.12, O 3.26", "guest_moves_Å": 0.8, "film's_largest_move_Å": 2.1, "lesser_sites_passed": 7}], "film's_bonds_changed_at_the_end": {"broken": {"Zr–O": 30}, "made": {"Zr–O": 33}}, "lasting_change_in_the_film_eV": 2.34}}, "cell 2": {"search": "8 paths that a learned potential proposed, 160 pulls and 12 bands met 104 sites and 37 converged saddles, in 10,341 force calls, of which the last 5,194 gained little or nothing.", "barrier_eV": {"r²SCAN": 5.52, "r²SCAN+rVV10": 5.55, "PBEsol": 5.01, "HSE06": 5.34, "DD-PBE0": 5.37}, "r²SCAN": {"lowest_site": {"film's_bonds_changed": "none", "neighbours_Å": "O 2.50, O 2.54, O 2.54, O 2.61, O 2.66, O 2.69, O 3.15", "guest's_Bader_charge_e": 1.54, "cell's_moment_μB": 0, "film's_strain_energy_eV": 1.6, "atoms_within_3.6_Å_of_the_guest_xyz": "O -1.62 -1.46 -1.22; O 0.79 -0.66 2.32; O -0.75 2.23 0.96; O 2.57 -0.45 -0.05; O 0.83 -0.54 -2.47; O 1.29 2.03 -1.21; O -2.96 -0.13 1.06; Zr -1.35 -0.77 -3.04; O 1.12 -2.92 -1.39; O -0.74 -3.24 0.84; Zr 2.75 -0.35 2.06; Zr -2.34 1.64 2.07; Zr 0.03 3.50 -0.50; O 2.66 1.83 1.44; Zr -2.66 -2.34 0.36; Zr 2.63 -1.58 -1.83"}, "highest_top": {"distance_from_the_lowest_site_Å": 2.0, "film's_bonds_changed_since_then": {"broken": {"Zr–O": 6}, "made": {"Zr–O": 3}}, "neighbours_Å": "O 2.31, O 2.48, O 2.49, O 2.73, O 2.77, O 2.85, O 2.98, O 3.16, O 3.31", "guest's_Bader_charge_e": 1.5, "cell's_moment_μB": 0, "film's_strain_energy_eV": 5.36, "atoms_within_3.6_Å_of_the_guest_xyz": "O 0.07 -2.07 1.02; O 2.16 1.21 -0.08; O -2.16 0.51 -1.13; O 1.86 -1.52 -1.28; O 1.02 0.61 2.50; O 0.77 0.79 -2.62; O -2.01 -0.23 2.19; Zr -1.16 1.25 -2.62; Zr 2.08 -2.22 0.77; O -0.69 2.33 2.02; Zr 1.34 2.54 1.42; O 0.17 3.29 -0.25; Zr -3.23 0.39 0.65"}, "hops": [{"top_eV": 5.52, "neighbours_at_the_top_Å": "O 2.31, O 2.48, O 2.49, O 2.73, O 2.77, O 2.85, O 2.98, O 3.16, O 3.31", "next_site_eV": 3.56, "neighbours_there_Å": "O 2.40, O 2.43, O 2.55, O 2.76, O 2.81, O 2.89, O 2.91, O 3.08", "guest_moves_Å": 4.1, "film's_largest_move_Å": 2.5, "lesser_sites_passed": 3}, {"top_eV": 3.81, "neighbours_at_the_top_Å": "O 2.39, O 2.47, O 2.50, O 2.55, O 2.86, O 2.95, O 3.10, O 3.11, O 3.29, O 3.33", "next_site_eV": 0.84, "neighbours_there_Å": "O 2.41, O 2.43, O 2.54, O 2.58, O 2.58, O 2.79", "guest_moves_Å": 1.5, "film's_largest_move_Å": 1.8, "lesser_sites_passed": 1}, {"top_eV": 2.1, "neighbours_at_the_top_Å": "O 2.44, O 2.52, O 2.54, O 2.66, O 2.70, O 2.73, O 3.16, O 3.16", "next_site_eV": 1.64, "neighbours_there_Å": "O 2.46, O 2.47, O 2.65, O 2.75, O 2.79, O 2.88, O 3.01, O 3.02, O 3.34", "guest_moves_Å": 0.7, "film's_largest_move_Å": 2.4}, {"top_eV": 5.05, "neighbours_at_the_top_Å": "O 2.45, O 2.48, O 2.54, O 2.56, O 2.67, O 2.68, O 2.75, O 2.91, O 2.92", "next_site_eV": 2.84, "neighbours_there_Å": "O 2.45, O 2.54, O 2.54, O 2.58, O 2.63, O 2.65, O 2.75, O 3.03, O 3.08, O 3.40", "guest_moves_Å": 2.5, "film's_largest_move_Å": 2.8}, {"top_eV": 3.39, "neighbours_at_the_top_Å": "O 2.44, O 2.44, O 2.62, O 2.62, O 2.63, O 2.68, O 2.84, Zr 3.01, O 3.04, O 3.11", "next_site_eV": 1.96, "neighbours_there_Å": "O 2.43, O 2.43, O 2.59, O 2.73, O 2.73, O 2.74, O 2.77, O 2.82, O 2.96, Zr 3.06", "guest_moves_Å": 3.5, "film's_largest_move_Å": 0.6}, {"top_eV": 3.98, "neighbours_at_the_top_Å": "O 2.42, O 2.62, O 2.63, O 2.69, O 2.79, O 2.79, O 2.95, Zr 3.01, O 3.07, O 3.22", "next_site_eV": 1.61, "neighbours_there_Å": "O 2.36, O 2.44, O 2.52, O 2.60, O 2.62, O 2.69, O 2.91", "guest_moves_Å": 3.0, "film's_largest_move_Å": 3.1, "lesser_sites_passed": 2}], "film's_bonds_changed_at_the_end": {"broken": {"Zr–O": 7}, "made": {"Zr–O": 6}}, "lasting_change_in_the_film_eV": 2.07}}, "cell 3": {"search": "13 paths that a learned potential proposed, 243 pulls and 16 bands met 184 sites and 62 converged saddles, in 18,533 force calls, of which the last 4,010 gained little or nothing.", "barrier_eV": {"r²SCAN+rVV10": 6.41, "PBEsol": 5.84, "HSE06": 6.48, "DD-PBE0": 6.45}, "r²SCAN": {"lowest_site": {"film's_bonds_changed": {"broken": {"Zr–O": 31}, "made": {"Zr–O": 33}}, "neighbours_Å": "O 2.57, O 2.67, O 2.71, O 2.78, O 2.84, O 2.98", "guest's_Bader_charge_e": 1.66, "cell's_moment_μB": 0, "film's_strain_energy_eV": 3.2, "atoms_within_3.6_Å_of_the_guest_xyz": "O -1.47 -0.02 -2.11; O 1.08 -2.32 0.76; O 2.58 0.84 -0.08; O -0.83 1.08 2.43; O -2.39 -1.53 0.09; O -2.77 1.07 0.14; O -0.75 3.18 -1.34"}, "highest_top": {"distance_from_the_lowest_site_Å": 1.7, "film's_bonds_changed_since_then": {"broken": {"Zr–O": 19}, "made": {"Zr–O": 19}}, "neighbours_Å": "O 2.20, O 2.47, O 2.69, O 2.74, O 2.92, O 3.20", "guest's_Bader_charge_e": 1.54, "cell's_moment_μB": 0, "film's_strain_energy_eV": 7.75, "atoms_within_3.6_Å_of_the_guest_xyz": "O 1.37 0.15 -1.71; O 2.24 -0.57 0.87; O 1.37 2.31 0.18; O -0.62 -2.23 -1.46; O 0.44 -2.41 1.59; Zr 1.20 -0.96 2.80; O -3.12 -0.60 0.33; Zr 2.99 1.18 -0.43; Zr 0.54 -1.45 -2.95; O -0.55 0.28 -3.32; O 1.05 1.24 3.05"}, "hops": [{"top_eV": 4.71, "top_is": "the highest point of a pull or a band, as no saddle converged", "neighbours_at_the_top_Å": "O 2.34, O 2.35, O 2.60, O 2.63, O 2.88, O 3.08", "next_site_eV": 2.16, "neighbours_there_Å": "O 2.60, O 2.75, O 2.84, O 2.96, O 2.96, O 3.11, O 3.17, O 3.18", "guest_moves_Å": 0.2, "film's_largest_move_Å": 1.8, "lesser_sites_passed": 2}, {"top_eV": 6.21, "top_is": "the highest point of a pull or a band, as no saddle converged", "neighbours_at_the_top_Å": "O 2.19, O 2.50, O 2.55, O 2.58, O 2.94", "next_site_eV": 1.18, "neighbours_there_Å": "O 2.54, O 2.64, O 2.67, O 2.81, O 2.86, O 2.88, O 3.06", "guest_moves_Å": 0.2, "film's_largest_move_Å": 1.6}, {"top_is": "the highest point of a pull or a band, as no saddle converged", "neighbours_at_the_top_Å": "O 2.20, O 2.47, O 2.69, O 2.74, O 2.92, O 3.20", "next_site_eV": 3.33, "neighbours_there_Å": "O 2.59, O 2.59, O 2.68, O 2.68, O 2.88, O 3.16, O 3.22, O 3.34", "guest_moves_Å": 0.2, "film's_largest_move_Å": 1.3}, {"top_eV": 5.79, "neighbours_at_the_top_Å": "O 2.41, O 2.52, O 2.65, O 2.76, O 2.76, Zr 2.98, O 3.05, O 3.15, O 3.17, O 3.17, Zr 3.18", "next_site_eV": 2.8, "neighbours_there_Å": "O 2.40, O 2.46, O 2.57, O 2.62, O 2.64, O 2.68, O 2.72, O 2.89", "guest_moves_Å": 3.1, "film's_largest_move_Å": 3.7, "lesser_sites_passed": 1}, {"top_eV": 6.32, "top_is": "the highest point of a pull or a band, as no saddle converged", "neighbours_at_the_top_Å": "O 2.16, O 2.42, O 2.44, O 2.59, O 2.71, O 2.94, O 3.01, O 3.04", "next_site_eV": 1.06, "neighbours_there_Å": "O 2.43, O 2.47, O 2.52, O 2.65, O 2.77, O 2.85, O 2.89, O 3.38, O 3.39", "guest_moves_Å": 4.5, "film's_largest_move_Å": 1.5, "lesser_sites_passed": 3}, {"top_eV": 6.16, "neighbours_at_the_top_Å": "O 2.35, O 2.38, O 2.45, O 2.49, O 2.53, O 2.88, O 3.12, O 3.26", "next_site_eV": 4.56, "neighbours_there_Å": "O 2.42, O 2.53, O 2.60, O 2.61, O 2.62, O 2.72, O 2.83, O 3.06", "guest_moves_Å": 5.7, "film's_largest_move_Å": 3.0, "lesser_sites_passed": 1}], "film's_bonds_changed_at_the_end": {"broken": {"Zr–O": 46}, "made": {"Zr–O": 37}}, "lasting_change_in_the_film_eV": -0.38}}}, "doubts": ["Some of these results are doubtful; see the notes after them."], "notes_on_the_results": {"doubts": ["In cell 1 the guest leaves the film damaged, so a lower way probably exists, which may be a collective one.", "In cell 2 the guest leaves the film damaged, so a lower way probably exists, which may be a collective one.", "The highest top in cell 3 is the highest point of a pull or a band, as no saddle converged, so it's rough, and more often too high than too low.", "In cell 3 the guest leaves the film damaged, so a lower way probably exists, which may be a collective one.", "In the single step over the highest top in cell 3, one of the film's atoms moves 1.4 Å, and the guest only 0.2 Å. That may be what frees the guest, or a lower chain may avoid it."]}, "run_times": ["further relaxations at one charge, in r²SCAN at the searches' cutoff, in our DFT code, 3 runs (109 atoms): 49 to 55 s each on one H100.", "a stretch of the search for hops, in r²SCAN at the searches' cutoff, in our DFT code, 9 runs (109 atoms): 308 to 1,104 s each on one H100.", "searches for saddles and their ends with a learned potential, and not DFT, 8 runs (109 atoms): 735 to 942 s each on one shared H100.", "saddles from proposed paths, in r²SCAN at the searches' cutoff, in our DFT code, 4 runs (109 atoms): 81 to 312 s each on one H100.", "bands that could complete a lower chain, in r²SCAN at the searches' cutoff, in our DFT code, 4 runs (109 atoms): 34 to 51 s each on one H100.", "relaxations of the film with the guest taken out, in r²SCAN at the searches' cutoff, in our DFT code, 4 runs (108 atoms): 226 to 792 s each on 4 vCPUs (AMD EPYC 9755).", "single points in r²SCAN, with the search for lower states, in our DFT code, 13 runs (108 to 109 atoms): 108 to 1,328 s each on 8 vCPUs (AMD EPYC 9755).", "single points in r²SCAN, then r²SCAN+rVV10, then PBEsol, with the search for lower states, in our DFT code, 7 runs (109 atoms): 167 to 367 s each on 8 vCPUs (AMD EPYC 9755).", "single points in HSE06, then DD-PBE0, with the search for lower states, in our DFT code, 7 runs (109 atoms): 15 to 39 s each on one H100."]}